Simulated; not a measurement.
{"formula": "ZnCr2O4", "space_group": "Fd-3m", "property": "surface energy and band edges", "of": {"face": "(3 1 1)", "terminations": ["3 O, with O at 0.20 Å beneath it as cut", "Cr, with 3 O at 0.56 Å beneath it as cut"]}, "method": {"name": "r²SCAN+U (U = 1 eV on Cr) on a slab", "program": "dft"}, "notes": ["The cut breaks 15.6 Cr–O (1.99 to 2.00 Å) and 3.5 Zn–O (1.96 Å) bonds per nm², for the two new faces together.", "The slab's two sides differ, so its energy and stress are their means, and any pair of numbers is in the order of the terminations.", "With a U, the d or f electrons at a face may have several states, and no other was sought.", "The slab is bare and stoichiometric. A learned potential (PET-OMat) chose its cut.", "The remaining notes are on the crystal's structure and ground state.", "In our tests on oxides, the gap in r²SCAN with a U missed measured ones by 0.5 eV on average, and was about as often too wide as too narrow.", "r²SCAN+U can choose the wrong magnetic order, or give one to a crystal that really has none."], "caution": "Some of these results are doubtful; see the notes after them.", "values": {"mean_surface_energy_J_per_m2": null, "ionisation_energy_eV": null, "electron_affinity_eV": null}, "structure": {"origin_choice": 2, "cell": {"a": 8.33}, "sites": [["Zn", "8a", 0.125, 0.125, 0.125], ["Cr", "16d", 0.5, 0.5, 0.5], ["O", "32e", 0.2612, 0.2612, 0.2612]], "relaxed_in": "r²SCAN+U (U = 1 eV on Cr)", "starting_structure": "a measured one from the Crystallography Open Database", "slab": {"atoms": 196, "thickness_A": 17.6, "surface_cell": {"a": 10.22, "b": 11.79, "gamma": 107.0}}}, "ground_state": {"method": "r²SCAN+U", "program": "dft", "energy_above_hull_meV_per_atom": 0, "magnetic_order": "antiferromagnetic"}, "notes_on_the_results": {"notes": ["As cut, the slab has an electric field inside, from a polar cut or from charge that passes between its sides, and it wasn't relaxed. Another termination of this face needn't have one. Such a field tilts a slab's levels, and makes its energy depend on its thickness. So its figures are unreliable, and none is given as a value.", "The remaining notes are on the crystal's structure and ground state.", "In its magnetic order, a distortion strains the crystal by up to 0.3%, which is averaged out in the structure that is given."], "on_the_method": {"known_error": "None applies, since it gives no value."}}, "run_times": {"this_property": ["The learned potential PET-OMat, first guess at the structure, which DFT may not use (28 atoms): 11 s on 4 vCPUs (AMD EPYC).", "The learned potential PET-OMat, screening and relaxations of candidate slabs, 5 runs: from 77 s (at most 96 atoms, 1 face) to 5.1 min (at most 200 atoms, 4 faces) on 16 vCPUs (AMD EPYC), summing to 14 min.", "r²SCAN+U single point, 19 runs (spin-polarised): from 18 s (28 atoms, 105 k-points) to 20 min (84 atoms, 100 k-points, cell with vacuum) on 16 vCPUs (AMD EPYC), summing to 91 min.", "r²SCAN+U single point, 4 runs (28 atoms, spin-polarised): from 24 s (48 k-points) to 43 s (40 k-points) on 4 vCPUs (AMD EPYC), summing to 2.2 min.", "r²SCAN+U single point, 5 runs (spin-polarised, cell with vacuum): from 15 min (140 atoms, 60 k-points) to 44 min (196 atoms, 30 k-points) on 32 vCPUs, summing to 1.8 h.", "r²SCAN+U relaxation in a fixed cell, 6 runs (spin-polarised, cell with vacuum): from 44 s (56 atoms, 6 k-points, 5 steps) to 20 min (196 atoms, 6 k-points, 7 steps) on 16 vCPUs (AMD EPYC), summing to 41 min.", "r²SCAN+U relaxation in a fixed cell (140 atoms, 28 k-points, spin-polarised, cell with vacuum, 6 steps): 15 min on 32 vCPUs (AMD EPYC).", "r²SCAN+U single point with band energies (140 atoms, 60 k-points, bands at 22 k-points, spin-polarised, cell with vacuum): 20 min on 32 vCPUs (AMD EPYC).", "r²SCAN+U single point with band energies (28 atoms, 32 k-points, bands at 1 k-point, spin-polarised): 19 s on 4 vCPUs (AMD EPYC).", "r²SCAN+U single point with band energies, 2 runs (spin-polarised, cell with vacuum): 3.1 min (84 atoms, 12 k-points, bands at 22 k-points) and 22 min (196 atoms, 9 k-points, bands at 14 k-points) on 16 vCPUs (AMD EPYC).", "HSE06 single point, 3 runs (spin-polarised): from 37 s (28 atoms, 32 k-points) to 21 min (140 atoms, 4 k-points, cell with vacuum) on 16 vCPUs (AMD EPYC), summing to 26 min.", "HSE06 single point (84 atoms, 8 k-points, spin-polarised, cell with vacuum): 9.8 min on 32 vCPUs (AMD EPYC).", "Together these used 136 vCPU-hours.", "These runs were for 8 cuts of its faces together."]}}